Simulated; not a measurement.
{"formula": "Na3Pu3TeS8", "space_group": "R-3m", "property": "band gap", "method": {"name": "HSE06, without phonons or spin–orbit coupling", "program": "dft", "known_error": "We have no test on such magnets, and in our tests on four magnetic dioxides of actinides HSE06 missed the measured gap by 0.3 eV on average."}, "notes": ["The least direct gap is taken within one spin.", "Spin–orbit coupling, which is left out, splits a partly filled f shell, and may change this gap markedly.", "Coordinates of k are in the reciprocal axes of the conventional cell.", "The remaining notes are on the crystal's structure and ground state.", "A partly filled 5f shell has several states in r²SCAN, and a calculation can end in one that is up to 0.1 eV per atom above the lowest, with another gap and another ranking of the magnetic orders.", "r²SCAN puts the filled 5f levels of plutonium too high and the empty ones too low, so the real gap may be much wider than r²SCAN's.", "r²SCAN can choose the wrong magnetic order, or give one to a crystal that really has none."], "caution": "The crystal's structure or ground state is in some doubt; see the notes after the results.", "structure": {"cell": {"a": 8.118, "c": 19.798}, "sites": [["Na", "9d", 0.5, 0, 0.5], ["Pu", "9e", 0.5, 0, 0], ["Te", "3a", 0, 0, 0], ["S", "6c", 0, 0, 0.2562], ["S", "18h", 0.1593, 0.8407, 0.0742]], "relaxed_in": "r²SCAN", "starting_structure": "a calculated one from the Alexandria database"}, "values": {"band_gap_eV": 2.01, "gap_type": "indirect", "valence_top_at": "zone-boundary point k = (0, 0.5, 1)", "conduction_bottom_at": "zone-boundary point k = (0.5, 0, 0.5)", "least_direct_gap_eV": 2.23, "least_direct_gap_at": "zone-boundary point k = (0.5, 0, 0.5)", "band_gap_with_spin_orbit_eV": null}, "ground_state": {"method": "r²SCAN", "program": "dft", "energy_above_hull_meV_per_atom": 30, "band_gap_eV": 0.78, "band_gap_with_spin_orbit_eV": 0.63, "magnetic_order": "ferromagnetic", "kind_of_order_is_decided_in_this_method": false}, "notes_on_the_results": {"notes": ["Both edges belong to the majority spin.", "HSE06 with spin–orbit coupling isn't set up here for magnets. The change that the coupling makes in r²SCAN would leave a gap of 1.87 eV, but what it does to this partly filled shell there needn't hold in HSE06.", "The remaining notes are on the crystal's structure and ground state.", "The ground state's moments on plutonium are the spins alone, without the orbital moments that spin–orbit coupling brings. The real moments on plutonium, and their order, may be quite different, or they may vanish.", "The magnetic order is undecided, since the lowest states are too close to rank with confidence."]}, "run_times": {"this_property": ["HSE06 single point with band energies, 2 runs (15 atoms, 3×3×3 k-mesh, bands at 7 k-points, spin-polarised): 3.4 to 3.5 min each on 16 vCPUs (AMD EPYC).", "PBEsol+U single point, 2 runs (15 atoms, 9 k-points, spin-polarised): 6 to 11 s each on 4 vCPUs (AMD EPYC).", "PBEsol+U search for the lowest filling of the orbitals (15 atoms, 9 k-points, spin-polarised, light settings): 33 s on 4 vCPUs (AMD EPYC).", "Together these used 1.9 vCPU-hours."]}}